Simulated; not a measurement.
{"formula": "BeZnGe2As4", "space_group": "I-42m", "property": "point defect", "of": {"defect": "C on As's site"}, "method": {"name": "r²SCAN supercell at one k-point, searched from several starting structures in PBEsol, corrected for its size, and set against HSE06's band edges", "program": "VASP 6.6.1, with our DFT code for the band edges and the permittivity, and pydefect 0.10.1 for the correction", "known_error": "Twenty-four acceptors' levels were 0.26 eV from measured ones on average, and mostly too deep; formation energies were 0.5 eV off for Schottky and Frenkel pairs, nearly all in halides, and a like calculation of neutral oxygen vacancies was 0.8 eV off; those tests had no host whose gap r²SCAN closes."}, "notes": ["Charges from +1 to −1 were calculated, in a supercell of 48 atoms whose images lie 10.3 Å apart. There, at one mean-value k-point, away from Γ, VASP relaxed eight defect structures with PBEsol, and then, with r²SCAN, the best at each charge that the defect held. A relaxation stops, often at its first step in the second functional, once it is predicted to gain under 4 meV more in the first or 8 meV in the second, and that gain is counted. One that runs out of steps may have up to 50 meV left. The size correction (after Kumagai and Oba) uses a static permittivity of 12.9 to 13.2 by axis, from our DFT code's perturbation theory with r²SCAN. That functional gives this crystal a direct gap of only 0.35 eV, so the permittivity is a rough one, from a coarse k-mesh that avoids the points of high symmetry.", "Only the nearest neighbours are listed, so longer bonds may be left out."], "caution": "The crystal's structure or ground state is in some doubt; see the notes after the results.", "values": {"host_band_gap_eV": 0.46, "stable_charges": [0, -1], "transition_levels": [{"charges": "0/-1", "above_valence_band_eV": 0.02, "below_conduction_band_eV": 0.44, "kind": "shallow acceptor"}], "formation_energy_with_fermi_level_at_valence_band_top_eV": {"0": 2.62, "-1": 2.64}, "formation_energy_with_fermi_level_in_mid_gap_eV": 2.41, "growth_for_these_energies": {"favours_the_defect": "most", "chemical_potentials_from_elements_at_0_K_eV": {"C": 0.0, "As": -0.27}, "in_equilibrium_with": ["the phases into which the crystal would decompose, in its place", "elemental C", "elemental Ge", "solid BeGeAs₂ from the Materials Project", "solid Be₂C from the Materials Project"]}}, "structure": {"cell": {"a": 5.536, "c": 10.987}, "sites": [["Be", "2a", 0, 0, 0], ["Zn", "2b", 0, 0, 0.5], ["Ge", "4d", 0, 0.5, 0.25], ["As", "8i", 0.2367, 0.2367, 0.1157]], "relaxed_in": "r²SCAN", "starting_structure": "a calculated one from the Alexandria database"}, "ground_state": {"method": "r²SCAN", "program": "our DFT code", "energy_above_hull_meV_per_atom": 15, "magnetic_order": "none"}, "notes_on_the_results": {"notes": ["Aligned by the mean electrostatic potential, HSE06's valence-band top lies 0.20 eV below r²SCAN's, and its conduction-band bottom 0.17 eV above r²SCAN's, whose gap is 0.09 eV with the supercell's settings. Unless it is said below, a deep level stays put while those edges move, so its depth changes by that edge's shift.", "The level (0/−1) is shallow: no deeper state of its hole was found by a search that began in PBEsol, and a hydrogen-like model with a calculated band mass of 0.3 free-electron masses binds it by roughly 0.024 eV.", "At a charge of −1, it has 1 Be at 1.83 Å, 2 Ge at 2.01 Å and 1 Zn at 2.06 Å, where As had 1 Be at 2.25 Å, 1 Zn at 2.42 Å and 2 Ge at 2.45 Å.", "These energies put the crystal 15 meV per atom above its competing phases of other formulas, which is within the functional's error, so it is taken as level with them, which narrows the chemical potentials' range or fixes them.", "The remaining notes are on the crystal's structure and ground state.", "In r²SCAN, a gap as narrow as this crystal's is often half the real one, or less."]}, "run_times": {"this_property": ["Our DFT code, r²SCAN single point, 2 runs (8 atoms): 6 s (75 k-points) and 9 s (245 k-points) on 4 vCPUs (AMD EPYC).", "Our DFT code, r²SCAN single point with band energies, 4 runs (8 atoms, 147 k-points): from 8 s (bands at 7 k-points) to 17 s (bands at 90 k-points) on 4 vCPUs (AMD EPYC), summing to 41 s.", "Our DFT code, HSE06 single point with band energies, 2 runs (8 atoms, 5×5×5 k-mesh, bands at 3 k-points): 78 to 80 s each on 16 vCPUs (AMD EPYC).", "Our DFT code, r²SCAN DFPT permittivity and Born charges with their ground state (8 atoms, 75 k-points): 11 min on 4 vCPUs (AMD EPYC).", "Our DFT code, r²SCAN DFPT Γ-point phonons with their ground state (8 atoms, 75 k-points): 7.8 min on 16 vCPUs (AMD EPYC).", "pydefect, finite-size charge corrections, 7 runs: 3 to 4 s each on 4 vCPUs (AMD EPYC), summing to 24 s.", "Its runs, timed or not, include those on the perfect crystal, and any on an element, but not those behind its hull of competing phases."]}}